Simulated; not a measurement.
{"formula": "CrThS3", "space_group": "Pnma", "property": "phonon spectrum", "method": {"name": "harmonic phonons by finite displacements in r²SCAN", "program": "The DFT code for the forces and phonopy 4.13 for the interpolation, with our own scripts for the force constants and sums", "known_error": "In our tests of r²SCAN on magnetic insulators, mostly with a U, the highest optical frequency at Γ, without any longitudinal shift, was typically 1% from the measured one and at worst 35% (17 crystals), and the entropy, which lacks the spins' part, up to 22% too low (4)."}, "notes": ["The force constants are from frozen waves at 8 distinct wavevectors, on a superlattice that is at least 12 Å across.", "Its magnetic state has less symmetry than its space group, as has any distortion that comes with it, which can split modes, and where it makes two kinds of one named point, the softer is listed.", "The LO–TO splitting is from Born charges and ε∞ found by perturbation theory with PBEsol+U, on the crystal as relaxed in PBEsol+U, with a U of 2.8 eV on Cr, so the longitudinal modes and the highest frequency are less sure than the rest.", "The optical frequencies at Γ are without the shift of the longitudinal modes.", "The sums over the modes are given whether or not the crystal survives to each temperature, and leave out anharmonicity, thermal expansion and the spins' part.", "An instability between the calculated wavevectors could be missed, as could a weak one to a uniform strain.", "The Debye temperature is that of a Debye spectrum with the same mean frequency, and can lie far from the usual one, which rests on the sound waves.", "The dispersion's lines are in the reciprocal axes of the conventional cell, and run from Γ up to the wave that doubles the primitive cell. A point with * is interpolated, which is least sure for the lowest branches, and can make a real mode imaginary. At ζ = 0 the longitudinal modes have their shift for that direction.", "Wavevectors q are in the reciprocal axes of the conventional cell.", "The vibrations are calculated without spin–orbit coupling, which can shift them with such heavy atoms.", "The remaining notes are on the crystal's structure and ground state.", "r²SCAN can choose the wrong magnetic order, or give one to a crystal that really has none."], "caution": "The crystal's structure or ground state is in some doubt; see the notes after the results.", "structure": {"cell": {"a": 7.478, "b": 8.921, "c": 6.239}, "sites": [["Cr", "4a", 0, 0, 0], ["Th", "4c", 0.1166, 0.25, 0.452], ["S", "4c", 0.4599, 0.25, 0.6352], ["S", "8d", 0.1673, 0.5567, 0.6757]], "relaxed_in": "r²SCAN", "starting_structure": "a calculated one from the Materials Project"}, "values": {"has_imaginary_modes": false, "highest_frequency_cm-1": 365, "optical_frequencies_at_gamma_cm-1": [50, 63, 71, 73, 74, 74, 86, 91, 94, 100, 100, 110, 113, 114, 114, 117, 124, 137, 143, 149, 166, 174, 175, 199, 200, 209, 210, 211, 211, 225, 225, 227, 231, 232, 235, 238, 239, 241, 247, 259, 261, 265, 276, 279, 296, 301, 301, 301, 304, 307, 316, 322, 326, 328, 333, 355, 356], "highest_longitudinal_frequency_at_gamma_cm-1": 365, "frequencies_at_zone_boundary_cm-1": {"q = (0, 1/2, 0)": [42, 42, 49, 49, 62, 62, 70, 70, 82, 82, 84, 84, 97, 97, 108, 108, 119, 119, 136, 136, 140, 140, 155, 155, 193, 193, 199, 199, 202, 202, 208, 208, 223, 223, 230, 230, 234, 234, 239, 239, 251, 251, 262, 262, 272, 272, 289, 289, 300, 300, 302, 302, 304, 304, 326, 326, 346, 346, 355, 355], "q = (1/2, 1/2, 0)": [47, 47, 47, 47, 67, 67, 69, 69, 87, 87, 89, 89, 104, 104, 105, 105, 124, 124, 124, 124, 144, 144, 146, 146, 189, 189, 192, 192, 204, 204, 210, 210, 228, 228, 234, 234, 246, 246, 249, 249, 252, 252, 256, 256, 264, 264, 269, 269, 302, 302, 303, 303, 320, 320, 322, 322, 347, 347, 351, 351], "q = (1/2, 0, 1/2)": [47, 47, 56, 56, 59, 59, 67, 67, 82, 82, 94, 94, 97, 97, 104, 104, 120, 120, 120, 120, 137, 137, 169, 169, 175, 175, 186, 186, 203, 203, 215, 215, 226, 226, 240, 240, 242, 242, 243, 243, 247, 247, 258, 258, 271, 271, 275, 275, 302, 302, 302, 302, 323, 323, 326, 326, 331, 331, 355, 355], "q = (0, 0, 1/2)": [48, 48, 55, 55, 57, 57, 69, 69, 83, 83, 93, 93, 103, 103, 111, 111, 119, 119, 121, 121, 136, 136, 162, 162, 176, 176, 188, 188, 203, 203, 214, 214, 223, 223, 230, 230, 232, 232, 244, 244, 252, 252, 259, 259, 271, 271, 284, 284, 298, 298, 302, 302, 319, 319, 327, 327, 344, 344, 355, 355], "q = (1/2, 1/2, 1/2)": [49, 49, 51, 51, 58, 58, 58, 58, 88, 88, 89, 89, 101, 101, 102, 102, 128, 128, 129, 129, 151, 151, 153, 153, 186, 186, 190, 190, 202, 202, 203, 203, 224, 224, 229, 229, 248, 248, 253, 253, 254, 254, 259, 259, 260, 260, 263, 263, 302, 302, 303, 303, 323, 323, 323, 323, 346, 346, 349, 349], "q = (0, 1/2, 1/2)": [52, 52, 61, 61, 65, 65, 70, 70, 71, 71, 81, 81, 107, 107, 110, 110, 126, 126, 130, 130, 139, 139, 157, 157, 190, 190, 194, 194, 197, 197, 202, 202, 221, 221, 223, 223, 231, 231, 248, 248, 256, 256, 258, 258, 266, 266, 283, 283, 300, 300, 301, 301, 312, 312, 337, 337, 347, 347, 350, 350], "q = (1/2, 0, 0)": [54, 54, 54, 55, 65, 66, 74, 74, 85, 86, 88, 89, 95, 97, 101, 103, 115, 116, 121, 121, 133, 134, 158, 159, 172, 175, 199, 200, 210, 211, 212, 214, 223, 224, 235, 235, 238, 244, 248, 251, 254, 257, 257, 258, 270, 272, 276, 281, 297, 297, 306, 309, 322, 323, 325, 327, 328, 328, 355, 356]}, "dispersion_cm-1": {"(ζ, 0, 0)": {"ζ = 0": [0, 0, 0, 50, 63, 71, 73, 74, 74, 86, 91, 94, 100, 100, 110, 113, 113, 114, 117, 124, 142, 143, 162, 166, 174, 175, 199, 200, 210, 211, 211, 225, 225, 227, 228, 231, 233, 235, 238, 241, 247, 259, 261, 265, 269, 276, 279, 298, 301, 301, 301, 303, 307, 322, 326, 327, 328, 333, 355, 356], "ζ = 1/4*": [30, 31, 48, 51, 66, 68, 70, 78, 78, 83, 84, 94, 98, 105, 107, 110, 112, 113, 116, 124, 135, 142, 159, 167, 170, 177, 198, 200, 210, 211, 212, 218, 224, 225, 232, 236, 236, 239, 242, 245, 248, 258, 262, 263, 268, 271, 281, 285, 299, 299, 304, 308, 315, 323, 325, 326, 329, 332, 355, 356], "ζ = 1/2": [54, 54, 54, 55, 65, 66, 74, 74, 85, 86, 88, 89, 95, 97, 101, 103, 115, 116, 121, 121, 133, 134, 158, 159, 172, 175, 199, 200, 210, 211, 212, 214, 223, 224, 235, 235, 238, 244, 248, 251, 254, 257, 257, 258, 270, 272, 276, 281, 297, 297, 306, 309, 322, 323, 325, 327, 328, 328, 355, 356]}, "(0, ζ, 0)": {"ζ = 0": [0, 0, 0, 50, 63, 71, 73, 74, 74, 86, 91, 94, 100, 101, 113, 113, 114, 117, 124, 130, 137, 143, 149, 166, 174, 175, 200, 202, 209, 210, 211, 211, 225, 227, 231, 232, 235, 236, 239, 241, 247, 259, 261, 264, 271, 276, 279, 296, 301, 301, 301, 303, 307, 316, 322, 326, 328, 333, 355, 365], "ζ = 1/4*": [23, 26, 45, 50, 61, 66, 69, 73, 75, 82, 93, 94, 95, 100, 103, 113, 117, 118, 131, 137, 139, 141, 145, 168, 177, 179, 198, 200, 205, 207, 214, 215, 225, 227, 229, 230, 233, 236, 237, 243, 247, 253, 260, 267, 273, 275, 279, 295, 301, 301, 302, 303, 304, 307, 323, 331, 335, 340, 353, 363], "ζ = 1/2": [42, 42, 49, 49, 62, 62, 70, 70, 82, 82, 84, 84, 97, 97, 108, 108, 119, 119, 136, 136, 140, 140, 155, 155, 193, 193, 199, 199, 202, 202, 208, 208, 223, 223, 230, 230, 234, 234, 239, 239, 251, 251, 262, 262, 272, 272, 289, 289, 300, 300, 302, 302, 304, 304, 326, 326, 346, 346, 355, 355]}, "(0, 0, ζ)": {"ζ = 0": [0, 0, 0, 50, 63, 71, 73, 74, 74, 86, 94, 100, 100, 106, 110, 113, 113, 117, 124, 127, 137, 143, 149, 166, 174, 175, 199, 200, 209, 210, 211, 225, 225, 226, 231, 232, 233, 235, 238, 239, 241, 247, 259, 261, 265, 276, 290, 296, 301, 301, 301, 304, 307, 316, 322, 326, 333, 348, 355, 356], "ζ = 1/4*": [31, 35, 50, 54, 56, 65, 71, 71, 78, 81, 84, 101, 103, 104, 113, 113, 117, 119, 121, 127, 132, 143, 154, 167, 175, 175, 190, 192, 205, 212, 213, 214, 220, 225, 229, 232, 233, 239, 243, 245, 245, 255, 257, 261, 264, 273, 285, 290, 297, 301, 302, 305, 310, 318, 324, 327, 338, 347, 355, 356], "ζ = 1/2": [48, 48, 55, 55, 57, 57, 69, 69, 83, 83, 93, 93, 103, 103, 111, 111, 119, 119, 121, 121, 136, 136, 162, 162, 176, 176, 188, 188, 203, 203, 214, 214, 223, 223, 230, 230, 232, 232, 244, 244, 252, 252, 259, 259, 271, 271, 284, 284, 298, 298, 302, 302, 319, 319, 327, 327, 344, 344, 355, 355]}}, "density_of_states": {"bin_width_cm-1": 20, "percent_of_modes": [0, 1, 7, 7, 6, 8, 7, 3, 3, 5, 6, 9, 9, 7, 3, 8, 6, 5, 0]}, "mean_frequency_cm-1": 196, "mean_frequency_by_element_cm-1": {"Cr": 175, "Th": 90, "S": 238}, "debye_temperature_of_the_mean_frequency_K": 376, "widest_gap_cm-1": 0, "zero_point_energy_meV_per_atom": 36.4, "vibrational_free_energy_meV_per_atom": {"50 K": 36, "100 K": 32, "200 K": 15, "298 K": -12, "600 K": -139, "1000 K": -365}, "vibrational_entropy_J_per_K_mol_atoms": {"50 K": 3.5, "100 K": 10.3, "200 K": 22.5, "298 K": 31.2, "600 K": 47.8, "1000 K": 60.4}, "isochoric_heat_capacity_J_per_K_mol_atoms": {"50 K": 6.3, "100 K": 13.8, "200 K": 20.7, "298 K": 22.9, "600 K": 24.4, "1000 K": 24.7}, "isochoric_specific_heat_at_298_K_J_per_g_K": 0.3, "mean_on_site_force_constant_N_per_m": {"Cr": 122, "Th": 145, "S": 117}, "rms_displacement_along_one_axis_at_298_K_Å": {"Cr": 0.109, "Th": 0.084, "S": 0.09}, "rms_displacement_along_one_axis_at_0_K_Å": {"Cr": 0.05, "Th": 0.032, "S": 0.051}, "rms_displacement_by_axis_at_298_K_Å": {"Cr": {"a": 0.135, "b": 0.089, "c": 0.097}, "Th": {"a": 0.075, "b": 0.087, "c": 0.089}, "S": {"a": 0.094, "b": 0.084, "c": 0.092}}}, "ground_state": {"method": "r²SCAN", "program": "dft", "energy_above_hull_meV_per_atom": 0, "magnetic_order": "antiferromagnetic"}, "notes_on_the_results": {"notes": ["The zone's boundary is listed only where a wave doubles the cell. The softest mode there has 74% of its kinetic energy on Th, 15% on S and 11% on Cr, and moves the atoms mostly along c. Th moves furthest.", "The spectrum has no gap wider than 6 cm⁻¹.", "The forces are those of its calculated antiferromagnetic order at 0 K.", "The remaining notes are on the crystal's structure and ground state.", "In its magnetic order, a distortion shifts atoms by up to 0.03 Å, which is averaged out in the structure that is given.", "Without a U, the gap in r²SCAN of a compound with moments on an open d shell can be several times too narrow."]}, "run_times": {"this_property": ["r²SCAN single point, 146 runs (spin-polarised): from 70 s (40 atoms, 96 k-points) to 5.8 min (80 atoms, 48 k-points) on 16 vCPUs (AMD EPYC), summing to 9.2 h.", "PBEsol+U single point, 2 runs (40 atoms, 12 k-points, spin-polarised): 29 to 35 s each on 4 vCPUs (AMD EPYC).", "PBEsol+U single point, 2 runs (40 atoms, spin-polarised): 28 s (48 k-points) and 38 s (64 k-points) on 16 vCPUs (AMD EPYC).", "PBEsol+U search for the lowest filling of the orbitals (40 atoms, 4 k-points, spin-polarised, light settings): 2.3 min on 4 vCPUs (AMD EPYC).", "PBEsol+U relaxation (40 atoms, 24 k-points, spin-polarised, 6 steps): 36 s on 16 vCPUs (AMD EPYC).", "PBEsol+U single point with band energies, 3 runs (40 atoms, 48 k-points, spin-polarised): from 79 s (bands at 22 k-points) to 2.1 min (bands at 63 k-points) on 16 vCPUs (AMD EPYC), summing to 5.1 min.", "PBEsol+U DFPT permittivity and Born charges with their ground state (40 atoms, 36 k-points, further k-points of its own for the field's response, spin-polarised): 4.1 min on 16 vCPUs (AMD EPYC).", "phonopy, phonon spectrum and thermal properties from given force constants (20 atoms): 7 s on 4 vCPUs (Intel Xeon).", "phonopy, phonon density of states from given force constants (20 atoms): 2 s on 4 vCPUs (Intel Xeon).", "phonopy, phonon dispersion from given force constants (20 atoms): 2 s on 4 vCPUs (Intel Xeon).", "Together these used 150 vCPU-hours."]}}